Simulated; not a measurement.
{"formula": "Sr2Au4SnSi3", "space_group": "P-4m2", "property": "band gap", "method": {"name": "HSE06, without phonons or spin–orbit coupling", "program": "dft", "known_error": "In our tests HSE06 closed several narrow gaps, of up to 0.3 eV, and an optical one of 0.75 eV. A zero can also be false where the real crystal has a lower symmetry."}, "values": {"band_gap_eV": 0.0, "band_gap_with_spin_orbit_eV": null}, "structure": {"cell": {"a": 4.433, "c": 10.795}, "sites": [["Sr", "2g", 0, 0.5, 0.2385], ["Au", "1a", 0, 0, 0], ["Au", "1b", 0.5, 0.5, 0], ["Au", "2g", 0, 0.5, 0.6504], ["Sn", "1c", 0.5, 0.5, 0.5], ["Si", "1d", 0, 0, 0.5], ["Si", "2g", 0, 0.5, 0.8769]], "relaxed_in": "r²SCAN", "starting_structure": "a calculated one from the Alexandria database"}, "ground_state": {"method": "r²SCAN", "program": "dft", "energy_above_hull_meV_per_atom": 44, "band_gap_eV": 0.0, "band_gap_with_spin_orbit_eV": 0.0, "magnetic_order": "none"}, "notes_on_the_results": {"notes": ["HSE06 with spin–orbit coupling wasn't run, since so plain a metal would have no gap with it either."]}, "run_times": {"this_property": ["HSE06 single point with band energies (10 atoms, 72 k-points, bands at 8 k-points): 26 s on 16 vCPUs (AMD EPYC)."]}}